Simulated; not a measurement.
{"formula": "C6H12CoN8O8", "space_group": "P-1", "property": "Bader charges", "method": {"name": "r²SCAN+rVV10, with Bader's analysis of the density", "program": "our DFT code", "known_error": "In our tests on over 100 crystals, our DFT code's and VASP's mean charges of an element differed by 0.01 e in the median, and by about 0.3 e at most, in perchlorates, where our DFT code's match a calculation with all the electrons."}, "notes": ["Sites are numbered by element in the order of the structure's list, and are given only where an element's atoms differ by 0.05 e or more.", "A Bader charge is not an oxidation state: in a salt it's usually smaller, and in an alloy it also counts how the atoms share the space.", "Our own script averages the atoms' charges, and gives any maximum of the density on a bond between two like atoms of a non-metal or metalloid to those atoms.", "The remaining notes are on the crystal's structure and ground state.", "Without a U, the gap in r²SCAN+rVV10 of a compound with moments on an open d shell can be several times too narrow.", "r²SCAN+rVV10 can choose the wrong magnetic order, or give one to a crystal that really has none."], "structure": {"cell": {"a": 6.598, "b": 7.004, "c": 8.261, "alpha": 108.37, "beta": 89.71, "gamma": 106.28}, "sites": [["Co", "1a", 0, 0, 0], ["C", "2i", 0.128, 0.6764, 0.11], ["C", "2i", 0.1291, 0.4805, 0.1137], ["C", "2i", 0.13, 0.1963, 0.403], ["O", "2i", 0.3028, 0.5833, 0.5344], ["O", "2i", 0.3206, 0.0825, 0.997], ["O", "2i", 0.3865, 0.5402, 0.7735], ["O", "2i", 0.4424, 0.0219, 0.6878], ["N", "2i", 0.0008, 0.3041, 0.0039], ["N", "2i", 0.0475, 0.1176, 0.2641], ["N", "2i", 0.2146, 0.2602, 0.561], ["N", "2i", 0.3045, 0.4704, 0.6246], ["H", "2i", 0.234, 0.8184, 0.1985], ["H", "2i", 0.2339, 0.4662, 0.2067], ["H", "2i", 0.3585, 0.0873, 0.6378], ["H", "2i", 0.3775, 0.0628, 0.8826], ["H", "2i", 0.3882, 0.8707, 0.6288], ["H", "2i", 0.4216, 0.1989, 0.082]], "relaxed_in": "r²SCAN+rVV10", "starting_structure": "a measured one from the Crystallography Open Database"}, "values": {"mean_charges_e": {"Co": 1.46, "C": 0.94, "O": -0.89, "N": -0.7, "H": 0.47}, "charges_of_unlike_sites_e": {"C1": 0.55, "C2": 0.56, "C3": 1.72, "O1": -0.55, "O2": -1.25, "O3": -0.53, "O4": -1.23, "N1": -1.31, "N2": -1.37, "N3": -0.78, "N4": 0.67, "H1": 0.16, "H2": 0.13, "H3": 0.62, "H4": 0.66, "H5": 0.63, "H6": 0.63}, "mean_basin_volumes_Å3": {"Co": 8.8, "C": 9.1, "O": 17.2, "N": 13.1, "H": 3.0}}, "ground_state": {"method": "r²SCAN+rVV10", "program": "our DFT code", "energy_above_hull_meV_per_atom": 386, "magnetic_order": "antiferromagnetic"}, "notes_on_the_results": {"notes": ["The remaining notes are on the crystal's structure and ground state.", "Its volume ends 6% smaller than in the measured structure from which it began. The calculation leaves out thermal and zero-point expansion."]}, "run_times": {"this_property": ["Our DFT code, r²SCAN+rVV10 single point with Bader charges (70 atoms, 72 k-points, spin-polarised): 4.6 min on 16 vCPUs (AMD EPYC)."]}}